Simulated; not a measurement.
{"formula": "NaAg2InBr6", "space_group": "R3", "property": "spin–orbit splittings at the band edges", "method": {"name": "r²SCAN with spin–orbit coupling", "program": "dft", "known_error": "In our tests on 11 semiconductors with no atom heavier than tellurium, r²SCAN's split-off energies were typically 5% under the measured ones (in Carrier and Wei, arXiv:cond-mat/0403409), while its gaps are usually too narrow, and its spin splittings have had only one test against measurement (Sakano et al., arXiv:1205.3005)."}, "notes": ["The bands, and so the gap, were made self-consistent with spin–orbit coupling, with no atom moved.", "The remaining notes are on the crystal's structure and ground state.", "r²SCAN+rVV10 puts Cu's and Ag's filled d levels too high, so such a compound's gap is typically 1 to 2 eV too narrow, and can close."], "structure": {"cell": {"a": 7.07, "c": 19.171}, "sites": [["Na", "3a", 0, 0, 0], ["Ag", "3a", 0, 0, 0.1901], ["Ag", "3a", 0, 0, 0.7029], ["In", "3a", 0, 0, 0.5082], ["Br", "9b", 0.0255, 0.3409, 0.0971], ["Br", "9b", 0.0328, 0.6724, 0.2601]], "relaxed_in": "r²SCAN+rVV10", "starting_structure": "a calculated one from the Alexandria database"}, "values": {"r²SCAN_gap_without_the_coupling_eV": 1.74, "r²SCAN_gap_with_the_coupling_eV": 1.72, "valence_top_at": "Γ", "conduction_bottom_at": "Γ", "valence_spin_splitting_meV": 9, "valence_spin_splitting_coefficient_α_eV_Å": 0.11, "conduction_spin_splitting_meV": 0, "conduction_spin_splitting_coefficient_α_eV_Å": "under 0.05"}, "ground_state": {"method": "r²SCAN+rVV10", "program": "dft", "energy_above_hull_meV_per_atom": 26, "magnetic_order": "none"}, "notes_on_the_results": {"notes": ["Without the coupling, neither edge is a threefold level that lies clear of the other bands, so no split-off energy is given.", "Spins at the valence edge: the band's two branches lie 8.5 meV apart. The edge lies 0.041 Å⁻¹ from Γ, where time reversal makes them meet, and under 1 meV higher than the band there. Near Γ they part by 2αk, with a linear coefficient α of 0.11 eV Å along [0 0 1] and next to nothing across it. The spins keep mostly to one axis, along [0 0 1]. Their component along it makes up 100% of their squared length, with each direction of k weighted by its splitting squared. Rashba's pattern makes up 0% of the spins' squared length, with the same weights.", "Spins at the conduction edge: the band's two branches lie within 1 meV of each other. Near Γ they have no splitting that is linear in k, or one with a coefficient under 0.05 eV Å. The fit gives about 0.029, which is too small to be resolved here."]}, "run_times": {"this_property": ["r²SCAN single point, 2 runs (10 atoms): 12 s (50 k-points) and 21 s (162 k-points) on 4 vCPUs (Intel Xeon).", "r²SCAN single point with band energies, 2 runs (10 atoms, 50 k-points): 11 s (bands at 3 k-points) and 22 s (bands at 40 k-points) on 4 vCPUs (Intel Xeon).", "r²SCAN+SOC single point with band energies (10 atoms, 50 k-points, with a search for the band edges over many further k-points): 47 s on 16 vCPUs (Intel Xeon).", "Together these used 17 vCPU-minutes."]}}